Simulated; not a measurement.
{"formula": "Ru3Rh13", "space_group": "Amm2", "property": "relaxed structure and formation energy", "method": {"name": "r²SCAN", "program": "dft", "known_error": "On alloys and other crystals with few anions or none in our tests, it missed measured formation enthalpies by 0.05 eV per atom and volumes by 1.5% on average. Its competing phases and elements may have used any of our builds. Put on one zero, their energies agreed within 0.13 meV per atom in nine of ten, but about one magnetic run in fifty ended in another state."}, "notes": ["A learned potential took the relaxation's first steps, and DFT finished it. No distortion of lower symmetry was looked for, except any that an order of spins or orbitals brings, so the crystal may be unstable against one.", "The hull is built from a list of measured and predicted phases of these elements, in the same method. Most of those were relaxed by a learned potential and then loosely by DFT, which in a few left the potential's cell as it was.", "In our tests the cohesive energies of 22 transition metals missed by 0.4 eV per atom on average, and a compound carries its elements' errors in proportion.", "The states at the Fermi level are averaged over about 0.1 eV.", "A label such as Ru1 counts that element's sites, in the structure's order.", "The formation energy is relative to hcp Ru and fcc Rh.", "Our list of phases has no other structure of this formula, so none was compared."], "values": {"formation_energy_eV_per_atom": 0.015, "energy_above_hull_meV_per_atom": 19, "cohesive_energy_eV_per_atom": 5.59, "band_gap_eV": 0.0, "states_at_fermi_level_per_eV_per_atom": 1.14, "unenhanced_sommerfeld_coefficient_mJ_per_K2_per_mol_of_atoms": 2.68, "density_g_per_cm3": 12.46, "volume_Å3_per_atom": 13.67, "magnetic_order": "none", "dimensions_of_bonding": 3, "is_polar": true, "nearest_neighbours_Å": {"Ru–Ru": 2.64, "Rh–Rh": 2.66, "Ru–Rh": 2.66}, "neighbours": {"Ru1": "2 Ru at 2.64 Å and 10 Rh at 2.66 to 2.72 Å [cuboctahedron]", "Ru2": "1 Ru at 2.64 Å and 11 Rh at 2.67 to 2.70 Å [cuboctahedron]", "Rh1, Rh2, Rh3 and Rh6": "10 Rh at 2.66 to 2.71 Å and 2 Ru at 2.67 to 2.69 Å [cuboctahedron]", "Rh4": "11 Rh (2 at 2.68, 5 at 2.69 and 4 at 2.70 Å) and 1 Ru at 2.69 Å [cuboctahedron]", "Rh5": "4 Ru (1 at 2.66, 2 at 2.67 and 1 at 2.72 Å) and 8 Rh at 2.66 to 2.71 Å [cuboctahedron]", "Rh7": "3 Ru (2 at 2.67 and 1 at 2.70 Å) and 9 Rh (1 at 2.67, 3 at 2.68 and 5 at 2.69 Å) [cuboctahedron]"}, "lowest_mixture_of_other_formulas": [{"formula": "RuRh8", "space_group": "I4/mmm", "share_of_atoms": 0.804, "formation_energy_eV_per_atom": -0.002, "structure_is_from": "Alexandria"}, {"formula": "RuRh", "space_group": "P-3m1", "share_of_atoms": 0.196, "formation_energy_eV_per_atom": -0.008, "structure_is_from": "Alexandria"}], "energy_above_that_mixture_meV_per_atom": 19}, "structure": {"cell": {"a": 7.583, "b": 7.603, "c": 7.588}, "sites": [["Ru", "2a", 0, 0, 0], ["Ru", "4c", 0.2486, 0, 0.2442], ["Rh", "2a", 0, 0, 0.4933], ["Rh", "2b", 0.5, 0, 0.4949], ["Rh", "2b", 0.5, 0, 0.9984], ["Rh", "4c", 0.2488, 0, 0.7469], ["Rh", "4d", 0, 0.2481, 0.2463], ["Rh", "4e", 0.5, 0.2476, 0.246], ["Rh", "8f", 0.2489, 0.2492, 0.996]], "relaxed_in": "r²SCAN", "before_relaxation": {"source": "a calculated one from the Alexandria database", "space_group": "Amm2", "cell": {"a": 7.684, "b": 7.677, "c": 7.661}, "sites": [["Ru", "2a", 0, 0, 0], ["Ru", "4c", 0.2489, 0, 0.2453], ["Rh", "2a", 0, 0, 0.4941], ["Rh", "2b", 0.5, 0, 0.4958], ["Rh", "2b", 0.5, 0, 0.9991], ["Rh", "4c", 0.2486, 0, 0.7475], ["Rh", "4d", 0, 0.2479, 0.247], ["Rh", "4e", 0.5, 0.2478, 0.2468], ["Rh", "8f", 0.2489, 0.249, 0.9968]]}}, "notes_on_the_results": {"notes": ["The relaxed crystal is itself among the listed phases, one from Alexandria.", "No lower state came from starting with parallel or opposed spins."]}, "run_times": {"relaxation_and_ground_state": ["The learned potential PET-MAD, first guess at the structure, which DFT may not use (16 atoms): 21 s on 4 vCPUs (AMD EPYC).", "r²SCAN single point, 16 runs (16 atoms): from 20 s (150 k-points, light settings) to 2.2 min (150 k-points, spin-polarised, light settings) on 4 vCPUs, summing to 17 min.", "r²SCAN single point, 8 runs (16 atoms): from 13 s to 33 s (both of those: 150 k-points, spin-polarised, light settings) on 16 vCPUs, summing to 3.0 min.", "r²SCAN relaxation (16 atoms, 192 k-points, 5 steps): 43 s on 4 vCPUs (AMD EPYC 9R45).", "r²SCAN single point with band energies (16 atoms, 216 k-points, bands at 154 k-points): 37 s on 16 vCPUs (AMD EPYC).", "Together these used 2.1 vCPU-hours."]}}